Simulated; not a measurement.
{"formula": "LaBi3Te6", "space_group": "P2_1/m", "property": "point defect", "of": {"defect": "interstitial Te"}, "method": {"name": "r²SCAN+rVV10 supercell at one k-point, searched from several starting structures in PBEsol, corrected for its size, and set against HSE06's band edges", "program": "VASP 6.6.1, with our DFT code for the band edges and the permittivity, and pydefect 0.10.1 for the correction"}, "notes": ["Charges from +2 to −2 were calculated, in a supercell of 60 atoms whose images lie 13.1 Å apart. There, at one mean-value k-point, away from Γ, VASP relaxed 17 defect structures with PBEsol, and then, with r²SCAN+rVV10, the best at each charge that the defect held. A relaxation stops, often at its first step in the second functional, once it is predicted to gain under 4 meV more in the first or 8 meV in the second, and that gain is counted. One that runs out of steps may have up to 50 meV left. The size correction (after Kumagai and Oba) uses a static permittivity of 25 to 43 by axis.", "Each charge's spin was chosen at a k-point that splits degenerate levels, and in PBEsol unless another came close there, so a higher one may be the true one. Only its likeliest places were calculated, so a lower one may have been missed. Only the nearest neighbours are listed, so longer bonds may be left out.", "The remaining notes are on the crystal's structure and ground state.", "The ground state's band edges weren't searched for again with spin–orbit coupling, so its gap with that may be too wide. The ground state's two gaps alone don't show whether spin–orbit coupling has inverted the bands.", "Without spin–orbit coupling, the gap in r²SCAN+rVV10 of a compound of Pb, Bi or Po can be far wider than the real one, as it is in PbTe and Bi₂Te₃.", "With spin–orbit coupling a gap in r²SCAN+rVV10 is usually too narrow, unless the bands are inverted, so it needn't be nearer the real one than the gap without."], "caution": "Some of these results are doubtful; see the notes after them.", "structure": {"cell": {"a": 13.141, "b": 4.403, "c": 13.132, "beta": 110.34}, "sites": [["La", "2e", 0.1959, 0.25, 0.0437], ["Bi", "2e", 0.3423, 0.25, 0.4501], ["Bi", "2e", 0.6028, 0.25, 0.1483], ["Bi", "2e", 0.9598, 0.25, 0.6953], ["Te", "2e", 0.1217, 0.25, 0.4759], ["Te", "2e", 0.2342, 0.25, 0.8005], ["Te", "2e", 0.5626, 0.25, 0.3862], ["Te", "2e", 0.6011, 0.25, 0.9201], ["Te", "2e", 0.7577, 0.25, 0.7478], ["Te", "2e", 0.9721, 0.25, 0.1081]], "relaxed_in": "r²SCAN+rVV10", "starting_structure": "a calculated one from the Alexandria database"}, "values": {"host_band_gap_eV": 1.13, "stable_charges": null, "transition_levels": [{"charges": "+2/0", "above_valence_band_eV": 0.33, "below_conduction_band_eV": 0.8}], "formation_energy_with_fermi_level_at_valence_band_top_eV": {"+2": 0.82, "+1": 1.4, "0": 1.48, "-1": 2.67}, "formation_energy_with_fermi_level_in_mid_gap_eV": 1.48, "growth_for_these_energies": {"favours_the_defect": "most", "chemical_potentials_from_elements_at_0_K_eV": {"Te": -0.42}, "in_equilibrium_with": ["the phases into which the crystal would decompose, in its place", "solid Bi₄Te₃ from the Materials Project", "solid Bi₂Te₃ from the Materials Project"]}, "capture_of_a_carrier": {"charge_before": 1, "captures": "hole", "zero_phonon_line_eV": 0.58, "relaxation_energy_eV": 0.24, "mean_phonon_energy_meV": 11, "huang_rhys_factor": 21.1, "classical_barrier_to_nonradiative_capture_eV": 0.12, "emission_peak_if_radiative_eV": 0.34, "emission_width_at_300_K_eV": 0.26}}, "ground_state": {"method": "r²SCAN+rVV10", "program": "our DFT code", "energy_above_hull_meV_per_atom": 27, "magnetic_order": "none"}, "notes_on_the_results": {"notes": ["Aligned by the mean electrostatic potential, HSE06's valence-band top lies 0.15 eV below r²SCAN+rVV10's, and its conduction-band bottom 0.08 eV above r²SCAN+rVV10's, whose gap is 0.90 eV with the supercell's settings. These values leave out spin–orbit coupling, which narrows the ground state's gap by 0.79 eV. Unless it is said below, a deep level stays put while those edges move, so its depth changes by that edge's shift.", "The level (+2/0) takes more than one electron at once (negative U), and there the charge +1 lies 0.25 eV higher. No negative state was found to be stable in the gap (though the crossing (0/−1) lies only 0.07 eV inside the conduction band).", "At a charge of 0, it has 1 Te at 2.75 Å and 2 Bi at 3.08 Å, and one Te atom has moved 1.7 Å away from it. At a charge of +2, it has 4 Te at 2.86 to 3.35 Å and 1 Bi at 3.40 Å.", "These energies put the crystal 27 meV per atom above its competing phases of other formulas, which is within the functional's error, so it is taken as level with them, which narrows the chemical potentials' range or fixes them. From its element at 0 K, whatever else that would form, it costs 0.42 eV less.", "At a charge of +1 the defect can capture a hole from the valence-band top, which frees 0.58 eV. The atoms then move, by 5.7 amu^½ Å in mass-weighted distance, and give 0.24 eV to phonons, so the emission peaks at 0.34 eV. Of that relaxation, 0.05 eV is the correction for the cell's size, mostly for the ions' polarisation beyond it. The motion and its forces are only those within the cell. By the forces that set off that motion, the phonons' mean energy is 11 meV, and so the Huang–Rhys factor is 21. That makes the band 0.12 eV wide at half its height in the cold, and 0.26 eV at 300 K. The two states' parabolas cross 0.12 eV up, which is the classical barrier to capture without light. Any error in HSE06's gap passes into these energies. This capture is at the level (+2/+1), 0.58 eV above the valence-band top and 0.55 eV below the conduction-band bottom. That isn't among the levels above, since the state at a charge of +1 misses being stable by 0.25 eV where it comes nearest. In that state, with one unpaired electron and 47% of the atoms' spin on one Te and one Bi, it has 4 Te at 2.86 to 3.29 Å and 1 Bi at 3.35 Å. Stiff modes rule the phonons' mean energy, so the Huang–Rhys factor is a lower bound. In our tests in GaN, this method's emission peaks were 0.15 to 0.9 eV too low.", "These further numbers aren't settled. A state at a charge of −2 isn't counted, since a carrier is too loosely held for this method to be trusted on its energy. If it is counted, then by r²SCAN+rVV10's own states, at +2, +1, 0, −1 and −2, (0/−2) lies 0.08 eV below the conduction-band bottom. A carrier in a wide orbital is counted from its band edge there, and moves with it from r²SCAN to HSE06. The energy of so spread an electron depends on the cell. At its one k-point, the perfect crystal's lowest empty level lies 0.08 eV above the conduction-band bottom.", "A separate search, for the crystal's doping limits, found this defect lower, with a formation energy at the valence-band top of 3.58 eV at a charge of −2. So which charges are stable isn't settled, nor is any level or energy that this undercuts.", "These numbers aren't settled, and are only for information. The charges that came out stable are +2 and 0."], "on_the_method": {"known_error": "This sort of defect wasn't checked systematically, but donors' levels deeper than 0.1 eV were 0.4 eV from measured ones on average, and anion vacancies' 0.6 eV; formation energies were 0.5 eV off for Schottky and Frenkel pairs, nearly all in halides, and a like calculation of neutral oxygen vacancies was 0.8 eV off."}}, "run_times": {"this_property": ["Our DFT code, r²SCAN single point (20 atoms, 18 k-points): 17 s on 4 vCPUs (AMD EPYC).", "Our DFT code, r²SCAN single point (20 atoms, 56 k-points): 16 s on 16 vCPUs (AMD EPYC).", "Our DFT code, r²SCAN single point with band energies, 4 runs (20 atoms): from 13 s (36 k-points, bands at 4 k-points) to 28 s (18 k-points, bands at 45 k-points) on 16 vCPUs (AMD EPYC), summing to 90 s.", "Our DFT code, HSE06 single point with band energies (20 atoms, 18 k-points, bands at 3 k-points): 6.2 min on 32 vCPUs (AMD EPYC).", "Our DFT code, r²SCAN DFPT Γ-point phonons, permittivity and Born charges with their ground state (20 atoms, 36 k-points, 256-point k-mesh for the field's response in a reduced basis): 54 min on 16 vCPUs (AMD EPYC).", "Our DFT code, r²SCAN DFPT permittivity and Born charges with their ground state (20 atoms, 140 k-points, further k-points of its own for the field's response): 6.6 min on 16 vCPUs (AMD EPYC).", "pydefect, finite-size charge corrections, 17 runs: 2 to 3 s each on 4 vCPUs (Intel Xeon), summing to 35 s.", "Its runs, timed or not, include those on the perfect crystal, and any on an element, but not those behind its hull of competing phases."]}}